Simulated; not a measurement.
{"formula": "Tl2OsO2F4", "space_group": "C2/m", "property": "refractive index and optical absorption", "method": {"name": "r²SCAN by independent particles, moved to HSE06's gap, without excitons, local fields, phonons or spin–orbit coupling", "program": "dft", "known_error": "In our tests on 54 crystals with direct gaps over 1.2 eV, it missed the refractive index measured below the gap by 3% on average, while Abbe numbers were about a quarter too high, and absorption near the edge was often only half the measured."}, "notes": ["If p, d or f levels of Tl and Os form a band edge, spin–orbit coupling mixes them, which can brighten a weak or forbidden transition, though not one that parity forbids, and can shrink the spread between polarisations.", "If this gap lies between the filled and the empty d levels of Os, excitations within that shell can absorb light far below it.", "The onsets share the error of HSE06's gap. In our tests on 13 compounds of Ru, Rh or Os without moments, to which it gave under 2.3 eV, HSE06's gap was always wider than the measured one, by 0.35 eV on average.", "In our tests on five halides of Tl or Pb, HSE06's gap with the coupling was 0.4 to 1.0 eV narrower than the measured one.", "Coordinates of k are in the reciprocal axes of the conventional cell.", "The remaining notes are on the crystal's structure and ground state.", "The gap in r²SCAN is typically 20 to 30% too narrow, by our tests."], "caution": "Some of these results are doubtful; see the notes after them.", "values": {"refractive_index_at_long_wavelengths": 2.01, "electronic_permittivity": 4.05, "refractive_index_at_589_nm": 2.08, "refractive_index_at_589_nm_by_polarisation": {"at 37° from c": 1.86, "along b": 1.94, "at 39° from a": 2.4}, "birefringence_at_long_wavelengths": 0.466, "birefringence_at_589_nm": 0.532, "abbe_number": 20, "onset_of_direct_absorption_at_1_per_μm_eV": 3.14, "onset_above_band_gap_eV": 0.42, "onset_of_direct_absorption_at_10_per_μm_eV": 4.61, "direct_absorption_at_589_nm_per_μm": 0, "efficiency_of_an_ideal_solar_cell_0.5_μm_thick_by_direct_absorption_percent": 1.9}, "structure": {"cell": {"a": 10.118, "b": 6.089, "c": 4.769, "beta": 91.31}, "sites": [["Tl", "4i", 0.3358, 0, 0.6959], ["Os", "2a", 0, 0, 0], ["O", "4i", 0.1348, 0, 0.2327], ["F", "8j", 0.0841, 0.2411, 0.789]], "relaxed_in": "r²SCAN", "starting_structure": "a calculated one from the Alexandria database"}, "ground_state": {"method": "r²SCAN", "program": "dft", "energy_above_hull_meV_per_atom": 18, "magnetic_order": "none"}, "notes_on_the_results": {"notes": ["Every transition is moved up by 1.38 eV, which makes the least direct gap 2.87 eV, as in HSE06. The band gap in HSE06 is 2.72 eV, and without phonons nothing is absorbed between the two.", "The transition across r²SCAN's least direct gap, at the zone-boundary point k = (1, 0, −0.5), is forbidden or nearly so: its Kane energy 2|p|²/m is under 0.01 eV. The first transition at that point whose mean Kane energy is 1 eV or more lies 2.71 eV higher.", "Some polarisation reaches 1 per μm at 3.08 eV, and at 3.27 eV all of them do, a spread of 0.19 eV. The first polarisation lies at 27° from c and the last along b, 90° apart.", "Up to 10 eV, the mean ε₂, smoothed by 0.1 eV, has peaks of 0.31 at 3.2 eV, 4.3 at 4.8 eV, 9.4 at 5.7 eV and 3.6 at 7.2 eV.", "Sunlight (AM1.5G) offers 3.8 mA/cm² above the band gap of 2.72 eV, of which a film 500 nm thick on a mirror, with no reflection at its front, absorbs 0.9 by direct transitions. With only the radiative loss of a perfect absorber with that gap, a film's efficiency would be 1.9%.", "Spin–orbit coupling, which is left out, narrows the least direct gap by 0.05 eV, and may move the onsets by as much."]}, "run_times": {"this_property": ["HSE06 single point with band energies (9 atoms, 105 k-points, bands at 7 k-points): 36 s on 16 vCPUs (Intel Xeon).", "r²SCAN single point with independent-particle optics (9 atoms, 120 k-points, 60-point k-mesh for the optics, 77 bands, k·p interpolation between the k-points): 42 s on 4 vCPUs (Intel Xeon).", "r²SCAN single point with independent-particle optics (9 atoms, 120 k-points, 1 k-point for the optics, 18 empty bands): 19 s on 4 vCPUs (Intel Xeon).", "Together these used 14 vCPU-minutes."]}}